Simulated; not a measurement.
{"material": "amorphous Ge₀.₈Si₀.₂O₂ on Si", "family": "amorphous insulators on silicon, germanium and other cubic channels", "design": {"channel": "Si", "host": "Ge", "guest": "Si", "share": 0.2, "nitrogen": 0}, "what": "band alignment of amorphous Ge₀.₈Si₀.₂O₂ and Si(001), as the mean of 10 stacks", "method": "A stack is periodic, with two abrupt interfaces on Si(001), and has no native oxide, interlayer, hydrogen or fixed charge. The insulator has just enough extra anions to take the electrons of the faces' cut bonds. The insulator was melted and quenched between the faces by the learned potential PET-MAD, with every mass set to 25 u, under restraints that keep the channel whole, its back bonds free of anions, the anions apart and the film unpolarised. Then r²SCAN relaxed it for up to about eight steps at one k-point, with the channel's inner planes held, and lined up the two sides by the potentials at their atoms. The insulator's edges are medians over 6 cells of the glass alone, which PET-MAD quenched and r²SCAN relaxed. They are from PBE0 with 1/ε∞ of exact exchange, in one snapshot of PET-MAD's zero-point and 300 K vibrations. The channel's edges are HSE06's at r²SCAN's lattice, with the valence edge raised as spin–orbit coupling raises r²SCAN's. The code is our DFT code, but for the channel's lattice and spin–orbit shift and the glass's ε∞, which are VASP's. The optical permittivity is from r²SCAN in VASP.", "check_against_measurements": {"summary": "This method failed its check, against internal photoemission from one group on 12 channels and photoemission from seven groups on silicon. Between channels, a change in the insulator's conduction edge over the channel's valence edge was 0.68 eV off (root mean square), where 0.5 was allowed and predicting no change gives 0.70. A change of insulator was 0.69 eV off for electrons, against 0.64, and 0.87 for holes, against 0.92. Without silica, both were about twice as far off as predicting no change. Against internal photoemission, the conduction edges of insulators other than silica lay 0.5 eV too low on silicon, on average, and 0.5 eV too high on germanium. Barriers for holes were 0.7 eV too high on average, and Al₂O₃'s and HfO₂'s on silicon 0.9 to 2.3 eV too high. Nine of the alloy channels weren't compared, SiGe among them. The channel's gap, which the barrier for electrons subtracts, is unchecked, as are the density, the permittivity and the bonds.", "properties": {}}, "caveats": ["The potential feels no long-range field, and it sets where the ions near the interface end up, and so the interface's dipole. Melting eight pairs again in r²SCAN moved their mean barriers by up to 0.7 eV, and the standard errors leave that out.", "A stack has a gap if r²SCAN gives it over 0.3 eV at its one k-point. The others are averaged in, and the mean is unsound if they are the majority.", "By our own rule, a cell is partly crystallised if its cations' strongest Bragg peak is over half a perfect crystal's. Glassy ones have 0.15 to 0.4 of it, and some lie between.", "The hybrid's gaps of these glasses can miss those of real films by about 2 eV either way. Silica's is 9.9 eV against a measured 8.9 (Afanas'ev and Stesmans, 2000)."], "percent_of_stacks_with_a_gap": 40.0, "channel_gap_ev": 1.117, "values": {"electron_barrier_ev": null, "hole_barrier_ev": null, "insulator_gap_ev": 7.137, "density_g_cm3": 3.312, "optical_permittivity": 2.446}, "standard_errors_of_sampling": {"electron_barrier_ev": 0.198, "hole_barrier_ev": 0.214, "insulator_gap_ev": 0.175, "density_g_cm3": 0.046, "optical_permittivity": 0.023}, "standard_deviation_between_stacks_ev": 0.574, "with_the_glass_edges_from": {"r2scan": {"electron_barrier_ev": null, "hole_barrier_ev": null}, "hse06": {"electron_barrier_ev": null, "hole_barrier_ev": null}, "dielectric_dependent_pbe0_at_rest": {"electron_barrier_ev": null, "hole_barrier_ev": null}}, "partly_crystallised_but_counted_with_the_rest": {"stacks": "0 of 10", "cells_of_the_glass": "0 of 6"}, "definitions": "The barrier for holes is the channel's valence edge less the insulator's, and that for electrons is the insulator's conduction edge less the channel's. By our own rule, the glass's valence edge passes over one filled level for every 20 anions, which in oxides usually puts it 0.2 to 0.7 eV under the highest, and with nitrogen can put it further. Its conduction edge passes over up to as many empty levels that are spread over fewer than ten atoms.", "notes_on_the_results": {"why_null": "Most of this design's stacks have no gap, so charge can cross their interfaces and pin the line-up. The mean barriers are left null, as are those of each stack with no gap."}, "run_times": ["r²SCAN and HSE06 on the channel's crystal in our DFT code (8 atoms): 26 s on 16 vCPUs (Intel Xeon).", "melt, quench and vibrations of the glass with PET-MAD, 6 runs (120 atoms): 2,340 to 3,196 s each on 4 vCPUs (AMD EPYC).", "r²SCAN relaxation of the glass in our DFT code, 6 runs (120 atoms): 107 to 389 s each on 16 vCPUs (AMD EPYC, Intel Xeon).", "levels of the glass in our DFT code, once with HSE06 and twice with dielectric-dependent PBE0, 6 runs (120 atoms): 426 to 855 s each on 16 vCPUs (AMD EPYC, Intel Xeon).", "melt and quench of the insulator on the channel with PET-MAD, 10 runs (224 atoms): 963 to 1,662 s each on 16 vCPUs (AMD EPYC, Intel Xeon).", "r²SCAN relaxation of the stack in our DFT code, 10 runs (224 atoms): 125 to 294 s each on 16 vCPUs (AMD EPYC, Intel Xeon)."]}